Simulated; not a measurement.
{"fragment": "cyclo[C(CH2CH3)(O)CHCHCHCH]", "formula": "C7H9O", "face": "Mo(110)", "about": "Part of a network of reactions for the thermal atomic layer deposition of Mo on itself. The slab was cut from the crystal at rev-vdW-DF2's lattice (a = 3.149 Å), and is 6.7 Å thick, with its lowest 50% of atoms held. In rev-vdW-DF2's tests of this slab with Cl, CO and an adatom, a finer k-mesh than the energies' moved an energy of adsorption by up to 0.03 eV (1.5%), a wider cell (where the site was the same) by 0.02 eV (0.8%), and more held layers by 0.02 eV (0.9%), where the percentages are of those energies' mean size. ", "method": "Plane-wave PAW DFT. rev-vdW-DF2 made the structures and vibrations, from starts that learned potentials proposed, and r²SCAN+rVV10, optB88-vdW and RPBE are single points on those structures. optB88-vdW is close kin to rev-vdW-DF2, so their agreement shows little, and RPBE has no dispersion, so it binds large fragments too weakly. A star marks what is adsorbed. Each fragment is alone in its cell on a clean face, where a film that grows is crowded and rough. Energies are electronic, with no zero-point energy unless they say so. The slab is Mo64, with its lowest 32 atoms held, in a cell of 1.12 nm² by 25 Å, with a dipole correction. Its k-mesh is 2×2 shifted for structures and 3×3 for energies, which are extrapolated from a Gaussian smearing of 0.2 eV. Each energy had a search for lower electronic states. rev-vdW-DF2's also tested for a magnet, and the other methods have spin only where it found one. Free molecules and solids were relaxed in rev-vdW-DF2 too, in cells and meshes of their own, and each method has one cutoff for them and the slab. Atoms count as bonded within 1.22 times the sum of their covalent radii plus 0.1 Å, and hollows of different stacking aren't told apart. Wavenumbers are with the slab held still, so by the reduced mass the stretch of a bond to one of its atoms is too low, by up to about half where that atom is much the lighter.", "search": "The learned potential PET-MAD relaxed 112 starts, which were made by docking it at random sites. It then tried 96 changes to the lowest. Another learned potential relaxed 144 more starts. DFT relaxed 5 of the proposed structures.", "known_errors": ["Against 9 binding energies of H, O and small molecules on Ru, Rh and Ir, derived from measurements, the mean absolute error was 0.33 eV (29% of the mean size) in rev-vdW-DF2, 0.49 (43%) in r²SCAN+rVV10, 0.33 (29%) in optB88-vdW and 0.29 (25%) in RPBE. In rev-vdW-DF2, all of them were too strong. RPBE's error is mostly that of NH₃ and two alkanes, which it binds too weakly or not at all. In rev-vdW-DF2, 7 differences between them of over 0.2 eV (0.61 on average) were 25% off, and 100% had the right sign. So rev-vdW-DF2 missed our pass mark (0.2 eV and 25%, with differences under 50% off and 85% right in sign). Trends between faces are barely tested. No measured case had a halogen, a precursor or a large ligand, or was on Mo or a compound.", "A random 75 early fragments were searched again, about three times as hard and from another seed. In rev-vdW-DF2 that found a state over 0.1 eV lower (3% of a mean formation energy) in 6 of them, by at most 0.8 eV. The larger ones among them had had about 50 to 65 starts on PET-MAD, where later ones have 112."], "first_starts_that_became_something_else_on_PET-MAD": {"CH3CH2C(O)CHCHCHCH*": 18, "[CH3][CH2][C]12[CH][CH][CH][CH]1[O]2*": 3, "cyclo[C(CH2CH3)(O)CHCCHCH]* + H*": 2, "cyclo[C(CH2CH3)(O)CCHCHCH]* + H*": 2, "others": 2}, "formation_energy_eV": {"reaction": "7 CH4(g) + H2O(g) → cyclo[C(CH2CH3)(O)CHCHCHCH]* + 10.5 H2(g)", "rev-vdW-DF2": 4.25, "r²SCAN+rVV10": 4.91, "optB88-vdW": 4.27, "RPBE": 7.09, "range": "2.84 eV, 55% of their mean size (0.66 eV without RPBE)", "signs": "agree"}, "in_rev-vdW-DF2": {"bonded": "O to 2 Mo; C to 1 Mo (×2); C to 3 Mo; C to 2 Mo", "bonds_to_the_slab_Å": {"O9–Mo(s)": [2.1, 2.11], "C10–Mo(s)": [2.19], "C12–Mo(s)": [2.38, 2.58, 2.67], "C14–Mo(s)": [2.15], "C16–Mo(s)": [2.36, 2.52]}, "own_bonds_Å": {"C1–C5": 1.53, "C5–C8": 1.53, "C8–O9": 1.48, "C8–C10": 1.53, "C10–C12": 1.48, "C12–C14": 1.49, "C8–C16": 1.54, "C14–C16": 1.48}, "bader_charge_e": -1.52, "bader_charges_e": {"C1": 0.03, "C5": 0.06, "C8": 0.42, "O9": -1.06, "C10": -0.23, "C12": -0.29, "C14": -0.23, "C16": -0.3}, "work_function_eV": {"clean": 4.84, "with_it": 4.14}, "d_band_centre_of_the_bonded_atoms_when_clean_eV": -0.21, "largest_move_of_a_slab_atom_Å": 0.13, "wavenumbers_cm-1": "73 87 105 125 164 218 251 261 288 393 433 465 498 574 585 632 673 716 747 762 778 840 886 916 926 942 944 1005 1019 1045 1079 1135 1177 1205 1231 1250 1278 1309 1361 1418 1447 1451 2826 2923 2945 2958 3010 3018 3020 3041 3060", "poses_and_their_eV_above_it_on_the_structures_mesh": [["O to 2 Mo; C to 1 Mo (×2); C to 3 Mo; C to 2 Mo", 0.0], ["O to 2 Mo; C to 1 Mo (×2); C to 2 Mo (×2)", 0.02], ["O to 3 Mo; C to 2 Mo (×2); C to 1 Mo (×2)", 0.12], ["O to 3 Mo; C to 2 Mo (×3); C to 1 Mo", 0.17], ["O to 3 Mo; C to 2 Mo (×3); C to 1 Mo", 0.2]], "structure_Å": "C1 0.00 0.00 4.32; H2 -0.31 0.85 3.70; H3 -0.73 -0.81 4.18; H4 -0.05 0.31 5.37; C5 1.42 -0.45 3.97; H6 2.13 0.38 4.14; H7 1.74 -1.29 4.61; C8 1.58 -0.90 2.52; O9 1.19 0.24 1.67; C10 0.80 -2.17 2.17; H11 -0.09 -2.40 2.75; C12 1.79 -3.25 1.96; H13 1.57 -4.28 2.31; C14 3.16 -2.73 2.20; H15 3.86 -3.25 2.86; C16 3.04 -1.26 2.16; H17 3.81 -0.68 2.68; Mo(s) -0.18 0.24 0.08; Mo(s) 2.62 0.15 0.12; Mo(s) 0.69 -2.46 0.00; Mo(s) 1.69 -4.96 0.03; Mo(s) 3.51 -2.34 0.12"}, "run_times": ["a search for a fragment's poses with the learned potential PET-MAD (81 atoms): 700 s on 16 vCPUs (Intel Xeon).", "relaxations with a learned potential, and not DFT (81 atoms): 22 s on one shared H100.", "rev-vdW-DF2 relaxation of a slab, 6 runs (64 to 81 atoms): 29 to 335 s each on 16 vCPUs (AMD EPYC).", "rev-vdW-DF2 single point on a slab, with a search for lower electronic states, 4 runs (64 to 81 atoms): 20 to 336 s each on 16 vCPUs (AMD EPYC).", "r²SCAN+rVV10 single point on a slab, with a search for lower electronic states, 2 runs (64 to 81 atoms): 166 to 215 s each on 16 vCPUs (AMD EPYC, Intel Xeon).", "optB88-vdW single point on a slab, with a search for lower electronic states, 2 runs (64 to 81 atoms): 41 to 138 s each on 16 vCPUs (AMD EPYC, Intel Xeon).", "RPBE single point on a slab, with a search for lower electronic states, 2 runs (64 to 81 atoms): 45 to 65 s each on 16 vCPUs (AMD EPYC, Intel Xeon).", "rev-vdW-DF2 force constants of an adsorbate by finite differences in the DFT code, 3 runs (81 atoms): 524 to 839 s each on 16 vCPUs (AMD EPYC, Intel Xeon)."]}